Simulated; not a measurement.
{"formula": "La2CoSe", "space_group": "Cmcm", "property": "magnetic ground state among collinear orders", "method": {"name": "r²SCAN+rVV10", "program": "dft", "known_error": "On metals of V to Ni other than oxides and halides in our tests, it told rightly whether a magnet has a net moment or is an antiferromagnet in 82 of 96, made strong magnets' net moments 14% too large on average, and gave moments to 13 of 22 that have no magnetic order. Its competing phases and elements may have used any of our builds. Put on one zero, their energies agreed within 0.13 meV per atom in nine of ten, but about one magnetic run in fifty ended in another state."}, "notes": ["The moments are spins alone, and a site's is that within a sphere whose radius is about 0.4 of its atom's shortest bond.", "A label such as La2 counts that element's sites, in the structure's order.", "Plain r²SCAN's moments in the antiferromagnetic metals that we tested were about right where the measured ones are large, but 1 to 2 μB too high where those are about 2 μB or less. Plain r²SCAN also gives moments, small or large, to many metals that have no magnetic order."], "caution": "Some of these results are doubtful; see the notes after them.", "structure": {"cell": {"a": 4.255, "b": 24.508, "c": 4.186}, "sites": [["La", "4c", 0, 0.0638, 0.25], ["La", "4c", 0, 0.313, 0.25], ["Co", "4c", 0, 0.48, 0.25], ["Se", "4c", 0, 0.1897, 0.25]], "relaxed_in": "r²SCAN+rVV10", "starting_structure": "a calculated one from the Alexandria database"}, "values": {"magnetic_order": "antiferromagnetic", "kind_of_order_is_decided_in_this_method": true, "net_moment_μB_per_formula_unit": 0.0, "site_moments_μB": {"La2": [0.06, -0.06], "Co": [1.67, -1.67]}, "list_of_orders": [{"order": "the ground state's order (spins opposed in none of the Co–Co pairs at 2.29 Å, all at 4.27 Å and half at 11.63 Å)", "energy_meV_per_magnetic_atom": -54}, {"order": "spins opposed in none of the Co–Co pairs at 2.29 Å, none at 4.27 Å and all at 11.63 Å", "energy_meV_per_magnetic_atom": -3.3}, {"order": "parallel spins", "energy_meV_per_magnetic_atom": 0}, {"order": "spins opposed in half of the Co–Co pairs at 2.29 Å, none at 4.27 Å and half at 11.63 Å", "energy_meV_per_magnetic_atom": 169}, {"order": "spins opposed in all of the Co–Co pairs at 2.29 Å, none at 4.27 Å and all at 11.63 Å (0.4 μB on Co)", "energy_meV_per_magnetic_atom": 254}]}, "ground_state": {"method": "r²SCAN+rVV10", "program": "dft", "energy_above_hull_meV_per_atom": 98}, "notes_on_the_results": {"notes": ["By their coarse meshes of k-points, the list's energies can be several meV off.", "Spins are parallel out to 4.19 Å, and opposed in all of the Co–Co pairs at 4.25 Å and in all at 4.84 Å. The spins form alternating (110) layers, 4.2 Å apart.", "This is the lowest state found from nine collinear starts. The list's distances and energies, per Co, are from rougher runs with fewer k-points, on the structure relaxed from parallel spins. With the two compared states relaxed and with the full k-points, this state lies 56 meV per Co below parallel spins. The list leaves out further states, from +179 up.", "In its magnetic order, a distortion shifts atoms by up to 0.01 Å, which is averaged out in the structure that is given."]}}